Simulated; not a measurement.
{"material": "amorphous SiO₂/largely crystalline HfO₂ with an oxide layer of 50% Yb and 50% Zr, at 3.6×10¹⁴ cations/cm²", "family": "thinner and thicker dipole layers between amorphous silica and largely crystalline hafnia", "design": {"dopant": "Zr", "codopant": "Yb", "share": 50, "cations": 4}, "added_cations_1e14_per_cm2": {"Yb": 1.81, "Zr": 1.81}, "method": "Learned potentials made this structure. NEP89 quenched the two films, and PET-MAD relaxed them, and then, with every mass set to 25 u, melted the middle of the stack at 5000 K, held it at 3200 K for 4.5 ps, cooled it to 1400 K in 9 ps and then to 100 K, and relaxed it. r²SCAN in VASP at 420 eV (PAW, Γ point, dipole correction) then relaxed it for up to 12 steps, towards 0.12 eV/Å. Atoms tagged 0 stayed where the potentials put them, and those tagged 2 moved as one body. A threshold shift is the vacuum step of a blank, which is the same stack with a layer of HfO₂, less this stack's. The learned potential is poor for open 4f shells, so it melted Lu in place of Yb, and only the DFT relaxation tells the two apart. There Yb is trivalent, with its 4f electrons held in the core, so their levels are left out of the gap. Our DFT code has no PAW file of Eu, Gd or Yb with 4f in the core, so VASP calculated these cells. The undoped ones are our DFT code's. The blank's layer has as many cations as this one. What HSE06 adds to the blank is taken from a blank with eight. No cell was tested for whether bonds still join the silica to the hafnia.", "check_against_measurements": "At this dose the method failed its check. With La, Al and Y, mean shifts from the blank were 0.165 V off, where predicting no shift gives 0.166, though the three came out in the measured order. From the stack with no layer, which wasn't the check's zero, they were 0.05 V off. The measured values were interpolated or scaled from other doses, and the other elements and quantities are unchecked at this one. No measured shift was compared for Yb. No measured shift was compared for Zr.", "limits": "There is no silicon channel, gate metal or fixed charge, and the layer was put at the interface by hand. The potentials have no explicit long-range electrostatics. PET-MAD's energies favour large dipoles more than r²SCAN's do, so it probably exaggerates differences between layers. The slab's free faces can set its gap. The melt's height is fixed by an assumed volume for each oxide, which the added thickness mostly repeats.", "note": "This is one small glass. Its step scatters from glass to glass by 0.6 to 1.2 V, depending on the layer, so only the mean of many is a prediction. A state's shares are of its weight inside VASP's PAW spheres, and another division would give other shares.", "zero_of_the_shifts": "The blank only adds HfO₂ to HfO₂, which should shift nothing, yet its vacuum step lies 0.21 ± 0.05 V from that of the stack with no layer, for an unknown cause. So the zero of these shifts is unsure by about that much, and those from the blank were mostly more negative than the measured ones. This layer's mean shift is negative from the blank and positive from the stack with no layer, so the calculation doesn't show which way it moves a threshold.", "threshold_shift_of_all_cells_V": {"mean": -0.121, "standard_error": 0.069, "cells": 128, "mean_from_the_stack_with_no_layer": 0.092}, "r2SCAN": {"vacuum_step_hafnia_less_silica_eV": -1.847, "slab_gap_eV": 4.088, "highest_filled_state_shares": {"O": 0.92, "Si": 0.0, "Hf": 0.0, "Yb": 0.07, "Zr": 0.0}, "lowest_empty_state_shares": {"O": 0.14, "Si": 0.0, "Hf": 0.84, "Yb": 0.01, "Zr": 0.01}, "threshold_shift_V": 0.728, "largest_force_left_eV_per_angstrom": 0.094, "dopants": {"Yb": {"effective_coordination_number": 4.32, "oxygen_bond_angstrom": 2.138, "share_of_its_oxygens_on_Si": 0.33, "share_of_its_oxygens_on_Hf": 0.67}, "Zr": {"effective_coordination_number": 4.76, "oxygen_bond_angstrom": 2.065, "share_of_its_oxygens_on_Si": 0.55, "share_of_its_oxygens_on_Hf": 0.73}}, "Si_O_Si_bridges": 40, "oxygens_on_one_Si": 16, "O_O_bonds": 0}, "HSE06_on_that_structure": {"slab_gap_eV": 5.229}, "structure_from_the_learned_potentials": {"cell_angstrom": [10.5, 10.5, 28.0], "elements": "O O O O Si O O Si O O O Si O O Si O O Si O O O O O O O O O O Si O Si O Si O O Si O Si O O O O Si O Si O O Si O O Si Si Si O O Si O O O O O Si Si O Si Si O Si Si Si O O O O O O O O O O O Hf Hf O Hf Hf O O O O O O O O O O O O O Hf O Hf O Hf O O O Hf O O O O Hf O O O O O Hf O Hf O Hf Hf Hf Hf Hf Hf Hf Hf O O O Hf Hf O O Hf O O O Hf O Hf O O O Yb Zr O Yb O Zr O O", "tags": "10111101010011110011001101001001100010001001010101010111000000010100100111211111222121211122212122222212121112221111221211211111212212222222111211111111111", "positions_angstrom": [[1.301, 2.322, 9.263], [8.316, 8.392, 5.514], [3.582, 3.272, 15.462], [9.95, 3.879, 10.1], [0.843, 3.157, 10.517], [5.919, 3.108, 16.799], [6.318, 6.711, 5.336], [3.812, 3.662, 10.487], [1.421, 1.264, 5.59], [3.557, 9.978, 10.065], [6.534, 1.057, 6.015], [5.37, 5.598, 6.027], [7.856, 8.205, 12.352], [4.247, 4.92, 9.546], [8.908, 8.976, 11.344], [5.9, 3.267, 14.141], [9.181, 1.003, 5.656], [1.27, 0.757, 8.887], [7.168, 1.015, 14.751], [4.643, 3.834, 11.89], [0.269, 9.429, 5.79], [5.67, 9.144, 5.822], [7.546, 8.678, 15.609], [3.299, 7.465, 9.107], [2.613, 5.385, 7.631], [3.789, 5.479, 16.778], [7.86, 4.992, 8.192], [8.038, 2.604, 7.372], [3.291, 4.896, 15.33], [3.978, 0.631, 5.791], [2.709, 4.539, 6.246], [1.146, 10.235, 12.899], [3.588, 8.365, 10.438], [3.137, 3.019, 6.544], [5.168, 0.045, 8.088], [8.206, 8.943, 8.415], [0.904, 10.423, 10.209], [0.126, 0.5, 6.173], [1.202, 4.577, 5.654], [2.591, 0.856, 7.96], [4.157, 2.179, 9.829], [9.595, 8.329, 7.836], [6.825, 8.054, 6.097], [5.013, 7.985, 11.048], [2.78, 1.459, 6.459], [5.895, 0.417, 10.697], [8.992, 4.563, 5.852], [9.028, 8.129, 15.375], [10.44, 6.802, 5.862], [4.618, 1.109, 15.831], [10.389, 5.257, 6.335], [0.364, 0.488, 11.675], [3.793, 6.082, 8.471], [9.281, 0.018, 11.716], [2.225, 3.938, 10.903], [5.087, 2.653, 15.494], [3.939, 5.173, 5.359], [8.042, 10.459, 7.849], [7.034, 8.044, 7.726], [0.086, 0.824, 7.786], [4.993, 6.322, 7.428], [9.786, 8.22, 6.221], [7.77, 4.099, 6.842], [8.039, 8.997, 9.988], [9.235, 4.966, 9.061], [4.716, 0.588, 9.621], [6.305, 4.276, 6.184], [5.329, 0.082, 6.465], [5.358, 4.583, 13.127], [7.97, 1.132, 6.737], [10.423, 5.112, 7.969], [2.474, 8.022, 11.555], [6.595, 0.244, 17.629], [8.996, 4.266, 13.209], [5.767, 7.086, 22.61], [9.994, 8.69, 16.588], [4.256, 9.06, 16.577], [4.704, 3.471, 19.012], [10.097, 1.15, 16.624], [5.093, 9.603, 13.958], [8.529, 1.834, 20.848], [1.809, 8.831, 22.236], [4.396, 0.082, 21.137], [6.997, 5.545, 17.807], [9.643, 3.584, 21.137], [5.142, 5.29, 18.28], [5.808, 5.329, 20.654], [1.735, 5.039, 15.006], [10.179, 8.05, 11.299], [9.772, 10.494, 19.062], [8.209, 7.08, 22.662], [2.957, 0.082, 22.661], [3.28, 5.332, 20.849], [2.101, 0.458, 15.517], [0.516, 7.084, 22.608], [4.505, 7.073, 19.004], [5.767, 3.582, 22.612], [0.559, 8.83, 20.651], [2.957, 3.582, 22.664], [1.809, 5.332, 22.236], [8.208, 0.081, 22.661], [7.061, 8.831, 22.238], [1.922, 7.546, 18.343], [1.809, 1.83, 22.237], [9.906, 7.022, 19.017], [0.557, 5.332, 20.65], [1.88, 10.039, 18.03], [0.216, 8.766, 18.457], [9.986, 3.831, 18.986], [3.28, 1.833, 20.848], [8.531, 8.831, 20.847], [8.529, 5.333, 20.846], [3.354, 9.509, 14.864], [8.745, 3.686, 15.7], [6.644, 5.439, 12.706], [9.839, 8.896, 14.16], [8.208, 3.583, 22.664], [5.807, 1.824, 20.654], [1.025, 8.01, 12.822], [0.557, 1.823, 20.652], [10.274, 1.833, 18.434], [10.285, 5.288, 16.87], [7.06, 1.83, 22.238], [6.28, 10.132, 15.789], [3.541, 8.755, 18.441], [8.562, 4.418, 17.561], [6.214, 1.911, 18.514], [10.238, 5.096, 14.785], [4.394, 3.583, 21.141], [2.894, 1.125, 17.359], [2.957, 7.081, 22.662], [5.808, 8.83, 20.654], [9.818, 1.602, 13.976], [9.646, 0.083, 21.135], [7.06, 5.332, 22.239], [3.28, 8.832, 20.847], [0.517, 3.584, 22.606], [4.395, 7.084, 21.138], [5.767, 0.083, 22.61], [0.516, 0.082, 22.608], [4.178, 0.298, 18.83], [8.196, 2.625, 14.17], [0.049, 6.245, 13.1], [9.646, 7.082, 21.135], [4.297, 5.355, 14.108], [8.897, 6.567, 15.042], [8.066, 2.552, 18.286], [0.973, 5.584, 18.556], [8.558, 6.101, 12.226], [8.752, 5.964, 10.29], [6.042, 9.362, 12.044], [1.676, 2.446, 18.002], [0.112, 0.166, 15.004], [2.153, 8.093, 14.51], [0.505, 2.094, 11.711]]}, "structure_after_r2SCAN": {"cell_angstrom": [10.5, 10.5, 28.0], "elements": "O O O O Si O O Si O O O Si O O Si O O Si O O O O O O O O O O Si O Si O Si O O Si O Si O O O O Si O Si O O Si O O Si Si Si O O Si O O O O O Si Si O Si Si O Si Si Si O O O O O O O O O O O Hf Hf O Hf Hf O O O O O O O O O O O O O Hf O Hf O Hf O O O Hf O O O O Hf O O O O O Hf O Hf O Hf Hf Hf Hf Hf Hf Hf Hf O O O Hf Hf O O Hf O O O Hf O Hf O O O Yb Zr O Yb O Zr O O", "tags": "10111101010011110011001101001001100010001001010101010111000000010100100111211111222121211122212122222212121112221111221211211111212212222222111211111111111", "positions_angstrom": [[1.267, 2.334, 9.246], [8.316, 8.392, 5.514], [3.899, 3.122, 15.414], [9.946, 3.902, 10.142], [0.847, 3.154, 10.521], [6.229, 2.952, 16.632], [6.318, 6.711, 5.336], [3.832, 3.659, 10.484], [1.421, 1.264, 5.59], [3.655, 9.99, 10.11], [6.534, 1.057, 6.015], [5.37, 5.598, 6.027], [8.111, 8.044, 12.305], [4.24, 4.928, 9.554], [9.126, 8.852, 11.29], [6.143, 3.164, 13.978], [9.181, 1.003, 5.656], [1.27, 0.757, 8.887], [7.321, 1.026, 14.72], [4.691, 3.818, 11.872], [0.269, 9.429, 5.79], [5.67, 9.144, 5.822], [7.85, 8.619, 15.531], [3.337, 7.48, 9.11], [2.613, 5.385, 7.631], [3.933, 5.334, 16.784], [7.86, 4.992, 8.192], [8.038, 2.604, 7.372], [3.552, 4.735, 15.299], [3.978, 0.631, 5.791], [2.709, 4.539, 6.246], [1.313, 10.205, 12.831], [3.762, 8.373, 10.409], [3.137, 3.019, 6.544], [5.168, 0.045, 8.088], [8.206, 8.943, 8.415], [0.974, 10.419, 10.206], [0.126, 0.5, 6.173], [1.202, 4.577, 5.654], [2.591, 0.856, 7.96], [4.173, 2.185, 9.819], [9.595, 8.329, 7.836], [6.825, 8.054, 6.097], [5.249, 8.023, 10.885], [2.78, 1.459, 6.459], [6.012, 0.484, 10.627], [8.992, 4.563, 5.852], [9.318, 8.044, 15.289], [10.44, 6.802, 5.862], [4.885, 0.953, 15.666], [10.389, 5.257, 6.335], [0.436, 0.456, 11.68], [3.793, 6.082, 8.471], [9.374, -0.09, 11.726], [2.244, 3.902, 10.924], [5.414, 2.478, 15.328], [3.939, 5.173, 5.359], [8.042, 10.459, 7.849], [7.034, 8.044, 7.726], [0.086, 0.824, 7.786], [4.993, 6.322, 7.428], [9.786, 8.22, 6.221], [7.77, 4.099, 6.842], [8.132, 8.969, 10.008], [9.235, 4.966, 9.061], [4.772, 0.616, 9.616], [6.305, 4.276, 6.184], [5.329, 0.082, 6.465], [5.542, 4.487, 13.06], [7.97, 1.132, 6.737], [10.423, 5.112, 7.969], [2.768, 7.979, 11.619], [6.944, 0.202, 17.502], [9.228, 4.17, 13.18], [6.194, 7.083, 22.436], [10.321, 8.695, 16.446], [4.605, 8.974, 16.424], [5.123, 3.465, 18.877], [10.498, 1.107, 16.51], [5.424, 9.51, 13.818], [8.957, 1.832, 20.674], [2.237, 8.829, 22.062], [4.823, 0.08, 20.963], [7.297, 5.456, 17.618], [10.071, 3.582, 20.963], [5.474, 5.278, 18.161], [6.235, 5.326, 20.48], [2.026, 4.862, 14.847], [10.483, 8.071, 11.178], [10.184, 10.485, 18.914], [8.636, 7.078, 22.488], [3.384, 0.079, 22.487], [3.708, 5.33, 20.675], [2.434, 0.399, 15.378], [0.944, 7.082, 22.434], [4.893, 7.079, 18.844], [6.194, 3.579, 22.438], [0.986, 8.828, 20.477], [3.385, 3.579, 22.49], [2.236, 5.329, 22.062], [8.636, 0.079, 22.486], [7.489, 8.828, 22.064], [2.301, 7.539, 18.211], [2.237, 1.827, 22.062], [10.316, 7.002, 18.856], [0.985, 5.33, 20.476], [2.25, 10.005, 17.861], [0.602, 8.752, 18.31], [10.382, 3.834, 18.841], [3.708, 1.831, 20.674], [8.959, 8.829, 20.673], [8.956, 5.33, 20.672], [3.683, 9.457, 14.723], [9.13, 3.609, 15.657], [6.821, 5.33, 12.595], [10.089, 8.772, 14.036], [8.635, 3.581, 22.49], [6.235, 1.821, 20.48], [1.228, 7.951, 12.764], [0.984, 1.821, 20.478], [10.64, 1.829, 18.281], [10.677, 5.276, 16.732], [7.487, 1.828, 22.064], [6.552, 10.03, 15.708], [3.901, 8.755, 18.304], [8.961, 4.45, 17.459], [6.616, 1.894, 18.347], [10.538, 5.014, 14.683], [4.822, 3.581, 20.966], [3.232, 1.11, 17.186], [3.385, 7.079, 22.488], [6.236, 8.827, 20.48], [9.984, 1.4, 13.95], [10.073, 0.08, 20.961], [7.488, 5.329, 22.064], [3.708, 8.83, 20.673], [0.944, 3.581, 22.432], [4.823, 7.081, 20.964], [6.195, 0.081, 22.436], [0.944, 0.08, 22.434], [4.527, 0.286, 18.663], [8.474, 2.543, 14.157], [0.253, 6.187, 13.014], [10.073, 7.08, 20.961], [4.593, 5.269, 14.142], [9.182, 6.467, 15.029], [8.446, 2.57, 18.129], [1.428, 5.549, 18.37], [8.711, 5.973, 12.19], [8.832, 6.042, 10.238], [6.343, 9.362, 11.868], [2.037, 2.432, 17.853], [0.453, 0.008, 14.937], [2.326, 8.155, 14.468], [0.508, 2.069, 11.693]]}, "run_times": ["melt and quench of 2 cells with the learned potential PET-MAD, 64 runs (155 atoms): 2,494 to 3,785 s each on 4 vCPUs (AMD EPYC, Intel Xeon).", "r²SCAN relaxation in VASP, 128 runs (155 atoms): 905 to 5,719 s each on 16 vCPUs (AMD EPYC, Intel Xeon).", "HSE06 single point in VASP, 4 runs (155 atoms): 1,157 to 1,692 s each on 16 vCPUs (AMD EPYC, Intel Xeon)."]}